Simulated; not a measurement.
{"formula": "La3Ir", "space_group": "Pnma", "property": "magnetic ground state among collinear orders", "method": {"name": "r²SCAN", "program": "dft", "known_error": "On metals with no moment on V to Ni or in an f shell in our tests, it told rightly whether a magnet has a net moment or is an antiferromagnet in 4 of 7, gave moments to 7 of 18 that have no magnetic order, and made weak magnets' moments several times too large. Its competing phases and elements may have used one too. Put on one zero, their energies agreed within 0.13 meV per atom in nine of ten, but about one magnetic run in fifty ended in another state."}, "notes": ["The moments are spins alone, and a site's is that within a sphere whose radius is about 0.4 of its atom's shortest bond.", "A label such as La1 counts that element's sites, in the structure's order.", "The values with spin–orbit coupling rest on a further run, with no atom moved and the spins started along c. All the others leave it out.", "The polarisation is averaged over about 0.1 eV."], "caution": "Some of these results are doubtful; see the notes after them.", "structure": {"cell": {"a": 7.391, "b": 10.252, "c": 6.72}, "sites": [["La", "4c", 0.0483, 0.25, 0.1472], ["La", "8d", 0.1598, 0.0688, 0.6756], ["Ir", "4c", 0.3751, 0.25, 0.9345]], "relaxed_in": "r²SCAN", "starting_structure": "a calculated one from the Materials Project"}, "values": {"magnetic_order": "ferromagnetic", "kind_of_order_is_decided_in_this_method": true, "net_moment_μB_per_formula_unit": 0.64, "magnetisation_T": 0.058, "site_moments_μB": {"La1": 0.07, "La2": 0.06}, "spin_polarisation_at_fermi_level_percent": 2, "with_spin_orbit": {"net_spin_moment_μB_per_formula_unit": 0.56}, "without_it_on_the_same_k_points": {"net_spin_moment_μB_per_formula_unit": 0.57}, "list_of_orders": [{"order": "parallel spins", "energy_meV_per_magnetic_atom": 0}, {"order": "no moments", "energy_meV_per_magnetic_atom": 9.7}]}, "ground_state": {"method": "r²SCAN", "program": "dft", "energy_above_hull_meV_per_atom": 0}, "notes_on_the_results": {"notes": ["By their coarse meshes of k-points, the list's energies can be several meV off.", "In a separate calculation of its elastic constants at 0 K, a strain lowered the structure's energy, so it came out mechanically unstable. These values are for it undistorted.", "DFT often gives a metal weak moments that the real one lacks, so this one's may not be real.", "This is the lowest state found from nine collinear starts. The list's distances and energies, per La, are from rougher runs with fewer k-points, on the structure relaxed from parallel spins. With the two compared states relaxed and with the full k-points, the best other state lies 8.1 meV per La higher. Most of the moment lies outside the spheres of the atoms that count as magnetic, so these energies aren't couplings between those atoms' spins."]}}